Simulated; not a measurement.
{"material": "monolayer SnS on Pt(111)", "family": "contacts to monolayer semiconductors", "design": {"channel": "SnS", "contact": "Pt", "face": null}, "system": "monolayer SnS on Pt(111)", "channel": "SnS", "contact": "Pt", "contact_structure": "fcc", "contact_face": "(111)", "method": "One unstrained sheet on a slab of the contact, relaxed in r²SCAN+rVV10 by our DFT code, with 0.1 eV of Gaussian smearing, from a structure that the learned potential PET-MAD had chosen and relaxed. The free sheet's HSE06 band edges, with spin–orbit shifts from r²SCAN in VASP, are placed by the electrostatic potential at the sheet's innermost atoms. The values are the cells' weighted mean.", "check_against_measurements": {"summary": "Against published spectra of 18 monolayers on clean conductors (such as those of Bruix et al.), hole barriers were 0.20 eV off (root mean square, and 0.64 at worst), and the change from one channel to another 0.13 eV off, while three monolayer transistors' electron barriers (Xing et al. and Liu et al.) were 0.16 to 0.63 eV under the calculated ones. The change from one contact to another is much less sure: in those spectra it was 0.23 eV off, no better than predicting no change (0.20), and in devices, mostly of thicker flakes that were calculated as one sheet, it was 0.34 eV off against 0.42, a gain that rests on one laboratory's series, with only 5 of 14 large calculated changes measured at half their size or more. One more measured contact gave no result, as its relaxation didn't settle. A later comparison, with one spectrum each of MoSSe, WSSe, PtTe₂, phosphorene, arsenene and PbI₂ (such as that of Sakano et al.), was worse: their hole barriers were 0.38 eV off (0.73 for phosphorene), and a change of channel 0.41 eV, against 0.73 for predicting none. Beyond those, only the dichalcogenides of Mo and W, PtSe₂, InSe and GaSe were compared. The other properties, the metallic compounds and most of the other contacts weren't.", "properties": {"electron barrier": {"bar": "missed, with an error of 0.23 eV in a change of contact in spectra, against 0.20 for predicting no change, though it met the bar in devices and, over all the spectra, for a change of channel", "least_change_taken_as_resolved": "0.45 eV"}, "hole barrier": {"bar": "missed, with an error of 0.23 eV in a change of contact in spectra, against 0.20 for predicting no change, though it met the bar in devices and, over all the spectra, for a change of channel", "least_change_taken_as_resolved": "0.45 eV"}}, "failed": {"a barrier's change between two contacts, against spectra": "an error in a change of 0.23 eV, against a bar of 0.40 and 0.20 for predicting no change, though it beat that against devices"}}, "limits": "This is an ideal, clean and static contact to an undoped sheet, unlike a metal that is evaporated straight onto one. The free sheet's edges are moved rigidly, which leaves out the contact's screening of the gap and the mixing of their states. Barriers read from transistors can be far lower. Only pure Fe, Co and Ni have spin, and no charge density wave is looked for, though a contact's free top layer can relax into one. The sheet can shift one thin slab's work function by up to about 0.3 eV.", "caution": "Some of these results are doubtful; see the notes after them.", "definitions": "The electron barrier is the sheet's conduction edge less the Fermi level, and the hole barrier the Fermi level less its valence edge. The spacing is between the two facing planes of atoms. The work of separation parts the two without letting either relax.", "free_sheet": {"structure": "puckered", "lattice_A": [3.959, 4.351], "ionisation_energy_eV": 5.134, "electron_affinity_eV": 2.996}, "values": {"electron_barrier_eV": 0.994, "hole_barrier_eV": 1.144, "work_function_of_slab_underside_eV": 5.897, "vacuum_level_change_on_adding_sheet_eV": -1.734, "rigid_work_of_separation_J_per_m2": 1.933, "spacing_between_outer_planes_A": 2.332}, "cells": [{"contact_thickness": "4 planes", "contact_strains": [-0.0038, -0.0279], "area_A2": 103.35, "weight": 0.5, "values": {"electron_barrier_eV": 1.026, "hole_barrier_eV": 1.112, "work_function_of_slab_underside_eV": 5.907, "vacuum_level_change_on_adding_sheet_eV": -1.715, "rigid_work_of_separation_J_per_m2": 1.868, "spacing_between_outer_planes_A": 2.341}, "largest_force_eV_per_A": 0.036, "structure_from_learned_potential": {"cell_A": [[3.959, 8.701, 0.0], [-7.919, 8.701, 0.0], [0.0, 0.0, 26.687]], "symbols": ["Sn", "Sn", "S", "S", "Sn", "Sn", "S", "S", "Sn", "Sn", "S", "S", "Sn", "Sn", "S", "S", "Sn", "Sn", "S", "S", "Sn", "Sn", "S", "S", "Pt", "Pt", "Pt", "Pt", "Pt", "Pt", "Pt", "Pt", "Pt", "Pt", "Pt", "Pt", "Pt", "Pt", "Pt", "Pt", "Pt", "Pt", "Pt", "Pt", "Pt", "Pt", "Pt", "Pt", "Pt", "Pt", "Pt", "Pt", "Pt", "Pt", "Pt", "Pt", "Pt", "Pt", "Pt", "Pt", "Pt", "Pt", "Pt", "Pt", "Pt", "Pt", "Pt", "Pt", "Pt", "Pt", "Pt", "Pt", "Pt", "Pt", "Pt", "Pt", "Pt", "Pt", "Pt", "Pt", "Pt", "Pt", "Pt", "Pt", "Pt", "Pt", "Pt", "Pt"], "positions_A": [[-6.575, 15.48, 16.636], [-4.574, 17.408, 19.6], [-6.641, 15.743, 19.212], [-4.562, 17.602, 17.057], [-7.044, 19.605, 16.184], [-4.722, 21.79, 19.151], [-6.677, 20.09, 18.644], [-4.637, 22.586, 16.639], [-6.808, 24.24, 16.597], [-4.714, 26.107, 19.598], [-6.662, 24.314, 19.244], [-4.761, 26.288, 17.05], [-2.805, 10.611, 16.266], [-0.813, 13.061, 19.206], [-2.739, 11.367, 18.751], [-0.854, 13.716, 16.67], [-2.802, 15.516, 16.466], [-0.7, 17.343, 19.687], [-2.65, 15.628, 19.199], [-0.688, 17.628, 17.16], [-2.921, 19.471, 16.307], [-0.736, 21.764, 19.402], [-2.728, 20.102, 18.77], [-0.767, 22.409, 16.956], [-0.003, -0.035, 14.015], [1.987, 4.334, 14.037], [-0.261, 2.688, 14.093], [1.71, 7.033, 14.09], [-0.509, 5.366, 14.156], [-2.718, 3.799, 14.066], [1.503, 9.714, 13.995], [-0.744, 8.124, 14.013], [-2.962, 6.527, 14.031], [-0.993, 10.862, 14.145], [-3.224, 9.207, 14.025], [-5.466, 7.59, 14.121], [-1.22, 13.571, 14.176], [-3.478, 11.969, 14.103], [-5.671, 10.303, 14.055], [-3.717, 14.655, 14.063], [-3.052, 16.134, 11.7], [-5.032, 11.783, 11.7], [-7.259, 10.152, 11.7], [-5.279, 14.502, 11.7], [0.412, 4.169, 11.7], [-1.815, 2.538, 11.7], [2.392, 8.52, 11.7], [0.165, 6.888, 11.7], [-2.062, 5.257, 11.7], [-0.082, 9.608, 11.7], [-2.31, 7.976, 11.7], [-4.537, 6.345, 11.7], [-0.33, 12.327, 11.7], [-2.557, 10.695, 11.7], [-4.784, 9.064, 11.7], [-2.804, 13.414, 11.7], [-2.145, 14.865, 9.365], [-4.124, 10.514, 9.365], [-6.351, 8.882, 9.365], [-4.372, 13.233, 9.365], [1.32, 2.9, 9.365], [-0.907, 1.269, 9.365], [3.299, 7.251, 9.365], [1.072, 5.62, 9.365], [-1.155, 3.988, 9.365], [0.825, 8.339, 9.365], [-1.402, 6.707, 9.365], [-3.629, 5.076, 9.365], [0.577, 11.058, 9.365], [-1.65, 9.426, 9.365], [-3.877, 7.795, 9.365], [-1.897, 12.146, 9.365], [-1.237, 13.596, 7.0], [-3.217, 9.245, 7.0], [-5.444, 7.614, 7.0], [-3.464, 11.964, 7.0], [-5.692, 10.333, 7.0], [0.0, 0.0, 7.0], [-3.712, 14.683, 7.0], [1.98, 4.351, 7.0], [-0.248, 2.719, 7.0], [1.732, 7.07, 7.0], [-0.495, 5.438, 7.0], [-2.722, 3.807, 7.0], [1.485, 9.789, 7.0], [-0.742, 8.157, 7.0], [-2.97, 6.526, 7.0], [-0.99, 10.877, 7.0]]}, "structure_after_dft": {"cell_A": [[3.959, 8.701, 0.0], [-7.919, 8.701, 0.0], [0.0, 0.0, 26.687]], "symbols": ["Sn", "Sn", "S", "S", "Sn", "Sn", "S", "S", "Sn", "Sn", "S", "S", "Sn", "Sn", "S", "S", "Sn", "Sn", "S", "S", "Sn", "Sn", "S", "S", "Pt", "Pt", "Pt", "Pt", "Pt", "Pt", "Pt", "Pt", "Pt", "Pt", "Pt", "Pt", "Pt", "Pt", "Pt", "Pt", "Pt", "Pt", "Pt", "Pt", "Pt", "Pt", "Pt", "Pt", "Pt", "Pt", "Pt", "Pt", "Pt", "Pt", "Pt", "Pt", "Pt", "Pt", "Pt", "Pt", "Pt", "Pt", "Pt", "Pt", "Pt", "Pt", "Pt", "Pt", "Pt", "Pt", "Pt", "Pt", "Pt", "Pt", "Pt", "Pt", "Pt", "Pt", "Pt", "Pt", "Pt", "Pt", "Pt", "Pt", "Pt", "Pt", "Pt", "Pt"], "positions_A": [[-6.585, 15.52, 16.628], [-4.603, 17.363, 19.675], [-6.677, 15.732, 19.233], [-4.631, 17.573, 17.132], [-7.087, 19.586, 16.162], [-4.714, 21.784, 19.135], [-6.702, 20.135, 18.614], [-4.661, 22.647, 16.625], [-6.851, 24.245, 16.6], [-4.736, 26.099, 19.615], [-6.678, 24.306, 19.244], [-4.77, 26.283, 17.065], [-2.822, 10.584, 16.225], [-0.828, 13.064, 19.266], [-2.755, 11.384, 18.703], [-0.873, 13.756, 16.751], [-2.83, 15.496, 16.429], [-0.741, 17.293, 19.734], [-2.693, 15.609, 19.225], [-0.728, 17.611, 17.212], [-2.932, 19.317, 16.266], [-0.769, 21.709, 19.434], [-2.766, 20.076, 18.713], [-0.814, 22.443, 17.017], [-0.01, -0.003, 13.994], [2.0, 4.362, 14.016], [-0.252, 2.712, 14.09], [1.699, 7.052, 14.068], [-0.519, 5.38, 14.114], [-2.713, 3.813, 14.067], [1.49, 9.744, 13.962], [-0.752, 8.151, 13.985], [-2.962, 6.548, 14.025], [-0.992, 10.908, 14.124], [-3.217, 9.234, 13.977], [-5.472, 7.61, 14.075], [-1.207, 13.608, 14.102], [-3.467, 11.99, 14.068], [-5.67, 10.344, 14.006], [-3.715, 14.69, 14.024], [-3.052, 16.134, 11.679], [-5.032, 11.783, 11.679], [-7.259, 10.152, 11.679], [-5.279, 14.502, 11.679], [0.412, 4.169, 11.679], [-1.815, 2.538, 11.679], [2.392, 8.52, 11.679], [0.165, 6.888, 11.679], [-2.062, 5.257, 11.679], [-0.082, 9.608, 11.679], [-2.31, 7.976, 11.679], [-4.537, 6.345, 11.679], [-0.33, 12.327, 11.679], [-2.557, 10.695, 11.679], [-4.784, 9.064, 11.679], [-2.804, 13.414, 11.679], [-2.145, 14.865, 9.364], [-4.124, 10.514, 9.364], [-6.351, 8.882, 9.364], [-4.372, 13.233, 9.364], [1.32, 2.9, 9.364], [-0.907, 1.269, 9.364], [3.299, 7.251, 9.364], [1.072, 5.62, 9.364], [-1.155, 3.988, 9.364], [0.825, 8.339, 9.364], [-1.402, 6.707, 9.364], [-3.629, 5.076, 9.364], [0.577, 11.058, 9.364], [-1.65, 9.426, 9.364], [-3.877, 7.795, 9.364], [-1.897, 12.146, 9.364], [-1.237, 13.596, 7.03], [-3.217, 9.245, 7.03], [-5.444, 7.614, 7.03], [-3.464, 11.964, 7.03], [-5.692, 10.333, 7.03], [0.0, 0.0, 7.03], [-3.712, 14.683, 7.03], [1.98, 4.351, 7.03], [-0.248, 2.719, 7.03], [1.732, 7.07, 7.03], [-0.495, 5.438, 7.03], [-2.722, 3.807, 7.03], [1.485, 9.789, 7.03], [-0.742, 8.157, 7.03], [-2.97, 6.526, 7.03], [-0.99, 10.877, 7.03]]}}, {"contact_thickness": "5 planes", "contact_strains": [-0.0038, -0.0279], "area_A2": 103.35, "weight": 0.5, "values": {"electron_barrier_eV": 0.962, "hole_barrier_eV": 1.176, "work_function_of_slab_underside_eV": 5.886, "vacuum_level_change_on_adding_sheet_eV": -1.753, "rigid_work_of_separation_J_per_m2": 1.999, "spacing_between_outer_planes_A": 2.323}, "largest_force_eV_per_A": 0.033, "structure_from_learned_potential": {"cell_A": [[3.959, 8.701, 0.0], [-7.919, 8.701, 0.0], [0.0, 0.0, 29.032]], "symbols": ["Sn", "Sn", "S", "S", "Sn", "Sn", "S", "S", "Sn", "Sn", "S", "S", "Sn", "Sn", "S", "S", "Sn", "Sn", "S", "S", "Sn", "Sn", "S", "S", "Pt", "Pt", "Pt", "Pt", "Pt", "Pt", "Pt", "Pt", "Pt", "Pt", "Pt", "Pt", "Pt", "Pt", "Pt", "Pt", "Pt", "Pt", "Pt", "Pt", "Pt", "Pt", "Pt", "Pt", "Pt", "Pt", "Pt", "Pt", "Pt", "Pt", "Pt", "Pt", "Pt", "Pt", "Pt", "Pt", "Pt", "Pt", "Pt", "Pt", "Pt", "Pt", "Pt", "Pt", "Pt", "Pt", "Pt", "Pt", "Pt", "Pt", "Pt", "Pt", "Pt", "Pt", "Pt", "Pt", "Pt", "Pt", "Pt", "Pt", "Pt", "Pt", "Pt", "Pt", "Pt", "Pt", "Pt", "Pt", "Pt", "Pt", "Pt", "Pt", "Pt", "Pt", "Pt", "Pt", "Pt", "Pt", "Pt", "Pt"], "positions_A": [[-6.886, 10.768, 18.651], [-4.694, 13.056, 21.746], [-6.686, 11.394, 21.114], [-4.728, 13.706, 19.3], [-6.576, 15.479, 18.98], [-4.575, 17.407, 21.945], [-6.642, 15.74, 21.556], [-4.564, 17.598, 19.402], [-7.05, 19.613, 18.53], [-4.718, 21.789, 21.495], [-6.674, 20.088, 20.992], [-4.638, 22.586, 18.983], [-2.85, 6.841, 18.942], [-0.757, 8.698, 21.942], [-2.701, 6.899, 21.587], [-0.805, 8.882, 19.396], [-2.81, 10.611, 18.609], [-0.811, 13.06, 21.551], [-2.738, 11.363, 21.094], [-0.852, 13.716, 19.016], [-2.802, 15.516, 18.811], [-0.695, 17.337, 22.032], [-2.65, 15.628, 21.542], [-0.687, 17.621, 19.505], [-0.004, -0.032, 16.36], [1.985, 4.336, 16.385], [-0.264, 2.69, 16.439], [1.709, 7.035, 16.436], [-0.51, 5.368, 16.502], [-2.719, 3.801, 16.41], [1.501, 9.716, 16.343], [-0.745, 8.126, 16.358], [-2.963, 6.528, 16.377], [-0.995, 10.863, 16.493], [-3.226, 9.208, 16.37], [-5.468, 7.591, 16.467], [-1.222, 13.574, 16.519], [-3.481, 11.972, 16.449], [-5.672, 10.304, 16.401], [-3.719, 14.657, 16.409], [-3.052, 16.134, 14.04], [-5.032, 11.783, 14.04], [-7.259, 10.152, 14.04], [-5.279, 14.502, 14.04], [0.412, 4.169, 14.04], [-1.815, 2.538, 14.04], [2.392, 8.52, 14.04], [0.165, 6.888, 14.04], [-2.062, 5.257, 14.04], [-0.082, 9.608, 14.04], [-2.31, 7.976, 14.04], [-4.537, 6.345, 14.04], [-0.33, 12.327, 14.04], [-2.557, 10.695, 14.04], [-4.784, 9.064, 14.04], [-2.804, 13.414, 14.04], [-2.145, 14.865, 11.702], [-4.124, 10.514, 11.702], [-6.351, 8.882, 11.702], [-4.372, 13.233, 11.702], [1.32, 2.9, 11.702], [-0.907, 1.269, 11.702], [3.299, 7.251, 11.702], [1.072, 5.62, 11.702], [-1.155, 3.988, 11.702], [0.825, 8.339, 11.702], [-1.402, 6.707, 11.702], [-3.629, 5.076, 11.702], [0.577, 11.058, 11.702], [-1.65, 9.426, 11.702], [-3.877, 7.795, 11.702], [-1.897, 12.146, 11.702], [-1.237, 13.596, 9.37], [-3.217, 9.245, 9.37], [-5.444, 7.614, 9.37], [-3.464, 11.964, 9.37], [-5.692, 10.333, 9.37], [0.0, 0.0, 9.37], [-3.712, 14.683, 9.37], [1.98, 4.351, 9.37], [-0.248, 2.719, 9.37], [1.732, 7.07, 9.37], [-0.495, 5.438, 9.37], [-2.722, 3.807, 9.37], [1.485, 9.789, 9.37], [-0.742, 8.157, 9.37], [-2.97, 6.526, 9.37], [-0.99, 10.877, 9.37], [-0.33, 12.327, 7.0], [-2.31, 7.976, 7.0], [-4.537, 6.345, 7.0], [-2.557, 10.695, 7.0], [-4.784, 9.064, 7.0], [-3.052, 16.134, 7.0], [-2.804, 13.414, 7.0], [-5.032, 11.783, 7.0], [-7.259, 10.152, 7.0], [-5.279, 14.502, 7.0], [0.412, 4.169, 7.0], [-1.815, 2.538, 7.0], [2.392, 8.52, 7.0], [0.165, 6.888, 7.0], [-2.062, 5.257, 7.0], [-0.082, 9.608, 7.0]]}, "structure_after_dft": {"cell_A": [[3.959, 8.701, 0.0], [-7.919, 8.701, 0.0], [0.0, 0.0, 29.032]], "symbols": ["Sn", "Sn", "S", "S", "Sn", "Sn", "S", "S", "Sn", "Sn", "S", "S", "Sn", "Sn", "S", "S", "Sn", "Sn", "S", "S", "Sn", "Sn", "S", "S", "Pt", "Pt", "Pt", "Pt", "Pt", "Pt", "Pt", "Pt", "Pt", "Pt", "Pt", "Pt", "Pt", "Pt", "Pt", "Pt", "Pt", "Pt", "Pt", "Pt", "Pt", "Pt", "Pt", "Pt", "Pt", "Pt", "Pt", "Pt", "Pt", "Pt", "Pt", "Pt", "Pt", "Pt", "Pt", "Pt", "Pt", "Pt", "Pt", "Pt", "Pt", "Pt", "Pt", "Pt", "Pt", "Pt", "Pt", "Pt", "Pt", "Pt", "Pt", "Pt", "Pt", "Pt", "Pt", "Pt", "Pt", "Pt", "Pt", "Pt", "Pt", "Pt", "Pt", "Pt", "Pt", "Pt", "Pt", "Pt", "Pt", "Pt", "Pt", "Pt", "Pt", "Pt", "Pt", "Pt", "Pt", "Pt", "Pt", "Pt"], "positions_A": [[-6.912, 10.67, 18.58], [-4.71, 13.015, 21.757], [-6.706, 11.371, 21.029], [-4.747, 13.751, 19.343], [-6.571, 15.521, 18.955], [-4.566, 17.348, 21.98], [-6.657, 15.736, 21.545], [-4.554, 17.531, 19.436], [-7.14, 19.636, 18.467], [-4.711, 21.766, 21.432], [-6.681, 20.094, 20.914], [-4.648, 22.658, 18.925], [-2.886, 6.884, 18.934], [-0.77, 8.69, 21.923], [-2.696, 6.871, 21.581], [-0.826, 8.85, 19.37], [-2.836, 10.599, 18.55], [-0.815, 13.057, 21.574], [-2.741, 11.38, 21.029], [-0.857, 13.756, 19.054], [-2.816, 15.51, 18.75], [-0.709, 17.263, 22.075], [-2.656, 15.574, 21.545], [-0.697, 17.595, 19.559], [-0.016, -0.001, 16.337], [1.987, 4.363, 16.36], [-0.26, 2.718, 16.414], [1.697, 7.059, 16.403], [-0.523, 5.393, 16.459], [-2.718, 3.825, 16.387], [1.49, 9.747, 16.31], [-0.755, 8.158, 16.331], [-2.964, 6.557, 16.366], [-1.001, 10.914, 16.445], [-3.221, 9.234, 16.322], [-5.476, 7.615, 16.43], [-1.212, 13.62, 16.445], [-3.475, 12.001, 16.406], [-5.671, 10.341, 16.349], [-3.724, 14.694, 16.366], [-3.052, 16.134, 14.012], [-5.032, 11.783, 14.012], [-7.259, 10.152, 14.012], [-5.279, 14.502, 14.012], [0.412, 4.169, 14.012], [-1.815, 2.538, 14.012], [2.392, 8.52, 14.012], [0.165, 6.888, 14.012], [-2.062, 5.257, 14.012], [-0.082, 9.608, 14.012], [-2.31, 7.976, 14.012], [-4.537, 6.345, 14.012], [-0.33, 12.327, 14.012], [-2.557, 10.695, 14.012], [-4.784, 9.064, 14.012], [-2.804, 13.414, 14.012], [-2.145, 14.865, 11.699], [-4.124, 10.514, 11.699], [-6.351, 8.882, 11.699], [-4.372, 13.233, 11.699], [1.32, 2.9, 11.699], [-0.907, 1.269, 11.699], [3.299, 7.251, 11.699], [1.072, 5.62, 11.699], [-1.155, 3.988, 11.699], [0.825, 8.339, 11.699], [-1.402, 6.707, 11.699], [-3.629, 5.076, 11.699], [0.577, 11.058, 11.699], [-1.65, 9.426, 11.699], [-3.877, 7.795, 11.699], [-1.897, 12.146, 11.699], [-1.237, 13.596, 9.392], [-3.217, 9.245, 9.392], [-5.444, 7.614, 9.392], [-3.464, 11.964, 9.392], [-5.692, 10.333, 9.392], [0.0, 0.0, 9.392], [-3.712, 14.683, 9.392], [1.98, 4.351, 9.392], [-0.248, 2.719, 9.392], [1.732, 7.07, 9.392], [-0.495, 5.438, 9.392], [-2.722, 3.807, 9.392], [1.485, 9.789, 9.392], [-0.742, 8.157, 9.392], [-2.97, 6.526, 9.392], [-0.99, 10.877, 9.392], [-0.33, 12.327, 7.056], [-2.31, 7.976, 7.056], [-4.537, 6.345, 7.056], [-2.557, 10.695, 7.056], [-4.784, 9.064, 7.056], [-3.052, 16.134, 7.056], [-2.804, 13.414, 7.056], [-5.032, 11.783, 7.056], [-7.259, 10.152, 7.056], [-5.279, 14.502, 7.056], [0.412, 4.169, 7.056], [-1.815, 2.538, 7.056], [2.392, 8.52, 7.056], [0.165, 6.888, 7.056], [-2.062, 5.257, 7.056], [-0.082, 9.608, 7.056]]}}], "notes_on_the_results": {"notes": ["a bond in the sheet has changed by over 10%, so the barriers only say where the free sheet's edges would lie"]}, "run_times": ["starting structure from the learned potential PET-MAD, 2 runs (88 to 104 atoms): 62 to 101 s each on 16 vCPUs (Intel Xeon).", "r²SCAN+rVV10 relaxation in our DFT code (88 atoms): 869 s on 16 vCPUs (Intel Xeon).", "r²SCAN+rVV10 single point in our DFT code, 2 runs (88 to 104 atoms): 164 to 170 s each on 60 vCPUs (AMD EPYC).", "r²SCAN+rVV10 single points on the whole and its two parts in our DFT code (88 atoms): 515 s on 16 vCPUs (AMD EPYC).", "r²SCAN+rVV10 relaxation in our DFT code (104 atoms): 432 s on 60 vCPUs (AMD EPYC).", "r²SCAN+rVV10 single points on the whole and its two parts in our DFT code (104 atoms): 208 s on 60 vCPUs (AMD EPYC)."]}